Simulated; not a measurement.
{"material": "amorphous Sr₀.₈Mg₀.₂O₁ on GaN", "family": "amorphous insulators on GaN and silicon carbide", "design": {"channel": "GaN", "host": "Sr", "guest": "Mg", "share": 0.2, "nitrogen": 0}, "what": "one cell of amorphous Sr₀.₈Mg₀.₂O₁", "formula": "Mg11Sr44O55", "method": "Quenched from the melt with the learned potential PET-MAD, which also gave the vibrations, and relaxed with its cell in r²SCAN (our DFT code). The gap with vibrations is from one snapshot, so its difference from the gap at rest is noisy. A gap is at Γ. It passes over one filled level for every 20 anions, and up to as many empty ones that are spread over fewer than ten atoms. Our DFT code is version 0.2.0, and VASP is version 6.6.1, in our patched build r10. PET-MAD gives forces in two ways, as the gradient of its energy and by a quicker direct prediction, which needn't agree with it. This cell was quenched with the gradient, and the glasses in the method's own check against measurements with the direct forces. The optical permittivity is from r²SCAN in VASP.", "check_against_measurements": {"summary": "Barriers for holes were compared with 18 photoemission values from three groups, mostly of simple oxides on GaN. A change of insulator within one group's values was 0.63 eV off, against 1.03 eV for predicting no change, but among the metal oxides alone it was hardly better than predicting no change. Barriers for electrons failed the same check (1.6 eV off, no better than no change), and oxynitrides, the interface's own dipole and the other properties are unchecked.", "properties": {"barrier for holes": {"bar": "missed, with an error in a change of 0.63 eV, where 0.5 was allowed and predicting no change gives 1.03", "least_change_taken_as_resolved": "0.65 eV"}}, "failed": {"barrier for electrons": "an error in a change of 1.63 eV, against a bar of 0.50 and 1.60 for predicting no change"}}, "known_limit": "Against 12 measured cases on GaN and SiC, ten of this method's conduction edges were within about 0.8 eV, as often high as low. MgO's was about 3 eV too low, and that of an oxide of Al and Ti 1.5 eV too high. So a change in the barrier for electrons between insulators was no better than predicting none.", "caveats": ["By our own rule, a cell is partly crystallised if its cations' strongest Bragg peak is over half a perfect crystal's. Glassy ones have 0.15 to 0.4 of it, and some lie between.", "The hybrid's gaps of these glasses can miss those of real films by about 2 eV either way. Silica's is 9.9 eV against a measured 8.9 (Afanas'ev and Stesmans, 2000), and MgO's barriers on GaN are 2.3 eV for holes and 0.1 for electrons, against a measured 1.2 and 2.8 (Supardan and colleagues, 2019)."], "quench_ps": 13.8, "partly_crystallised": false, "density_g_cm3": 4.293, "optical_permittivity_zz": 3.321, "gap_ev": {"r2scan": 3.0, "hse06": 3.93, "dielectric_dependent_pbe0": 5.092, "dielectric_dependent_pbe0_with_vibrations": 4.783}, "cations": {"Mg": {"anions_around": 4.0, "median_bond_angstrom": 1.973}, "Sr": {"anions_around": 5.523, "median_bond_angstrom": 2.539}}, "largest_force_left_ev_angstrom": 0.027, "structure_from_learned_potential": {"lattice_angstrom": [[12.497, 0.0, 0.0], [0.0, 12.497, 0.0], [0.0, 0.0, 12.497]], "sites_fractional": [["Sr", 0.5436, 0.5543, 0.4257], ["O", 0.2683, 0.0309, 0.6207], ["Sr", 0.0808, 0.8973, 0.1935], ["Sr", 0.7319, 0.2187, 0.3828], ["Sr", 0.8779, 0.4712, 0.418], ["Sr", 0.7707, 0.7421, 0.4222], ["Sr", 0.718, 0.5647, 0.6416], ["Sr", 0.516, 0.1168, 0.0279], ["Sr", 0.2301, 0.8207, 0.6896], ["O", 0.1515, 0.9604, 0.8224], ["Mg", 0.5535, 0.4426, 0.7795], ["O", 0.2034, 0.2599, 0.375], ["Sr", 0.341, 0.3035, 0.8569], ["Mg", 0.438, 0.5606, 0.2096], ["Sr", 0.6966, 0.5352, 0.1746], ["Mg", 0.4926, 0.0781, 0.3636], ["O", 0.7865, 0.8804, 0.5618], ["Sr", 0.9043, 0.9708, 0.4336], ["Sr", 0.3263, 0.4731, 0.6346], ["O", 0.5261, 0.2854, 0.7472], ["O", 0.9195, 0.8054, 0.3044], ["O", 0.6027, 0.0618, 0.8496], ["O", 0.605, 0.7137, 0.5438], ["Sr", 0.0636, 0.5578, 0.637], ["O", 0.1599, 0.4589, 0.7667], ["O", 0.5199, 0.1376, 0.5069], ["Mg", 0.2273, 0.0933, 0.76], ["O", 0.734, 0.3769, 0.525], ["O", 0.419, 0.6787, 0.3109], ["O", 0.3481, 0.104, 0.863], ["O", 0.3671, 0.7638, 0.5503], ["O", 0.8616, 0.5037, 0.0462], ["O", 0.4023, 0.3967, 0.4662], ["Sr", 0.5035, 0.8796, 0.4914], ["Sr", 0.05, 0.7152, 0.4248], ["Sr", 0.552, 0.3218, 0.5646], ["O", 0.0422, 0.5429, 0.2815], ["Sr", 0.9848, 0.3824, 0.1527], ["O", 0.8978, 0.2985, 0.3109], ["O", 0.7476, 0.7222, 0.0994], ["Sr", 0.7962, 0.0714, 0.9451], ["O", 0.7374, 0.5777, 0.3458], ["Sr", 0.2045, 0.446, 0.3825], ["O", 0.7818, 0.2043, 0.7917], ["Sr", 0.8036, 0.3481, 0.934], ["Sr", 0.7431, 0.037, 0.6794], ["Sr", 0.015, 0.0363, 0.6879], ["Sr", 0.5719, 0.7875, 0.1486], ["Sr", 0.4654, 0.0825, 0.7035], ["O", 0.886, 0.1307, 0.553], ["Mg", 0.472, 0.6927, 0.6505], ["O", 0.0974, 0.1891, 0.7769], ["O", 0.0306, 0.3686, 0.5776], ["Mg", 0.3042, 0.7005, 0.4245], ["O", 0.7868, 0.0464, 0.2944], ["O", 0.5162, 0.5292, 0.647], ["Sr", 0.9247, 0.1336, 0.1973], ["O", 0.0596, 0.0533, 0.3257], ["Sr", 0.5239, 0.4001, 0.0415], ["O", 0.239, 0.5348, 0.0226], ["O", 0.5699, 0.1683, 0.2633], ["O", 0.9562, 0.9866, 0.0608], ["O", 0.7047, 0.4736, 0.8116], ["Sr", 0.1952, 0.962, 0.4498], ["O", 0.6648, 0.986, 0.085], ["O", 0.6372, 0.2615, 0.9818], ["O", 0.0538, 0.8742, 0.5565], ["Sr", 0.8182, 0.8919, 0.1539], ["O", 0.7219, 0.7314, 0.7675], ["Sr", 0.9224, 0.6533, 0.1672], ["Sr", 0.9135, 0.787, 0.6802], ["Sr", 0.8598, 0.2964, 0.6486], ["Sr", 0.3191, 0.1964, 0.5095], ["O", 0.2837, 0.2846, 0.6721], ["O", 0.2018, 0.6001, 0.5034], ["Mg", 0.6751, 0.8109, 0.6433], ["Sr", 0.5612, 0.868, 0.8588], ["O", 0.4095, 0.7504, 0.7855], ["Mg", 0.6323, 0.2157, 0.8335], ["O", 0.3424, 0.048, 0.3508], ["Mg", 0.6462, 0.0355, 0.2307], ["O", 0.5711, 0.9204, 0.6687], ["O", 0.0636, 0.707, 0.7802], ["O", 0.3084, 0.4723, 0.2253], ["Mg", 0.1322, 0.3203, 0.6985], ["Sr", 0.737, 0.6275, 0.9266], ["O", 0.0642, 0.7321, 0.0686], ["Sr", 0.3916, 0.6346, 0.9416], ["O", 0.9112, 0.2283, 0.0322], ["O", 0.444, 0.4641, 0.8811], ["Sr", 0.224, 0.1517, 0.2195], ["O", 0.8958, 0.6309, 0.5459], ["O", 0.2313, 0.9862, 0.1189], ["Sr", 0.4306, 0.315, 0.2833], ["O", 0.5454, 0.4539, 0.2517], ["Sr", 0.0281, 0.2246, 0.437], ["Sr", 0.1946, 0.6332, 0.1818], ["Sr", 0.0173, 0.8591, 0.9167], ["O", 0.5481, 0.9342, 0.3052], ["Sr", 0.2963, 0.9404, 0.9513], ["Sr", 0.3599, 0.8905, 0.2309], ["Mg", 0.2611, 0.3927, 0.0958], ["O", 0.2079, 0.7944, 0.3296], ["O", 0.141, 0.2889, 0.0954], ["O", 0.4418, 0.8474, 0.0305], ["Sr", 0.0936, 0.568, 0.912], ["O", 0.5274, 0.6035, 0.0824], ["O", 0.8829, 0.955, 0.7988], ["O", 0.3813, 0.2852, 0.0823], ["Sr", 0.0741, 0.1555, 0.9681]]}, "structure_after_r2scan": {"lattice_angstrom": [[12.387, 0.344, 0.426], [0.344, 12.435, -0.251], [0.426, -0.251, 12.591]], "sites_fractional": [["Sr", 0.5642, 0.5514, 0.4144], ["O", 0.2846, 0.0324, 0.6226], ["Sr", 0.1053, 0.8806, 0.1963], ["Sr", 0.7453, 0.2303, 0.3673], ["Sr", 0.8679, 0.4891, 0.3973], ["Sr", 0.7124, 0.7893, 0.3886], ["Sr", 0.71, 0.586, 0.6301], ["Sr", 0.5408, 0.1447, 0.054], ["Sr", 0.202, 0.7879, 0.6881], ["O", 0.1717, 0.9295, 0.8331], ["Mg", 0.571, 0.4359, 0.7684], ["O", 0.2199, 0.2559, 0.3812], ["Sr", 0.2816, 0.334, 0.8854], ["Mg", 0.4363, 0.5599, 0.2203], ["Sr", 0.6922, 0.5416, 0.1409], ["Mg", 0.5105, 0.0609, 0.3655], ["O", 0.761, 0.898, 0.549], ["Sr", 0.9027, 0.9751, 0.4259], ["Sr", 0.322, 0.4853, 0.672], ["O", 0.5943, 0.2818, 0.7172], ["O", 0.9098, 0.8118, 0.3007], ["O", 0.5889, 0.1011, 0.8722], ["O", 0.585, 0.7265, 0.5421], ["Sr", 0.0362, 0.5411, 0.651], ["O", 0.143, 0.4443, 0.7838], ["O", 0.5335, 0.1316, 0.5062], ["Mg", 0.2135, 0.0643, 0.762], ["O", 0.7156, 0.402, 0.4936], ["O", 0.416, 0.6611, 0.3379], ["O", 0.3007, 0.1202, 0.8801], ["O", 0.3413, 0.7811, 0.5469], ["O", 0.8907, 0.5094, 0.0272], ["O", 0.3948, 0.403, 0.4668], ["Sr", 0.4435, 0.9323, 0.5477], ["Sr", 0.0281, 0.7106, 0.4275], ["Sr", 0.5441, 0.3333, 0.5519], ["O", 0.0366, 0.5485, 0.2861], ["Sr", 0.0019, 0.3808, 0.1409], ["O", 0.9111, 0.3064, 0.3087], ["O", 0.7579, 0.7272, 0.0685], ["Sr", 0.8191, 0.0905, 0.9588], ["O", 0.7409, 0.6052, 0.3087], ["Sr", 0.2169, 0.4459, 0.4022], ["O", 0.811, 0.1989, 0.7895], ["Sr", 0.8353, 0.3555, 0.9226], ["Sr", 0.6852, 0.0783, 0.6183], ["Sr", 0.9518, 0.072, 0.7019], ["Sr", 0.5822, 0.8051, 0.1047], ["Sr", 0.4495, 0.1318, 0.7499], ["O", 0.8505, 0.153, 0.5267], ["Mg", 0.4497, 0.6848, 0.6243], ["O", 0.0896, 0.1713, 0.7752], ["O", 0.0222, 0.3474, 0.5978], ["Mg", 0.2875, 0.6908, 0.4383], ["O", 0.8066, 0.0524, 0.2731], ["O", 0.5203, 0.5264, 0.6444], ["Sr", 0.9638, 0.1388, 0.1959], ["O", 0.0766, 0.0445, 0.3353], ["Sr", 0.5002, 0.4113, 0.0349], ["O", 0.1754, 0.4501, 0.0445], ["O", 0.5703, 0.1563, 0.2603], ["O", 0.9901, 0.9887, 0.0613], ["O", 0.7252, 0.4787, 0.7913], ["Sr", 0.187, 0.9504, 0.4694], ["O", 0.6825, 0.9863, 0.0722], ["O", 0.6577, 0.2966, 0.9843], ["O", 0.0311, 0.8871, 0.5645], ["Sr", 0.845, 0.8919, 0.1381], ["O", 0.7101, 0.7471, 0.7507], ["Sr", 0.9114, 0.6523, 0.1756], ["Sr", 0.89, 0.8028, 0.6738], ["Sr", 0.8223, 0.3212, 0.6408], ["Sr", 0.3252, 0.1942, 0.5193], ["O", 0.2985, 0.2871, 0.6892], ["O", 0.1827, 0.6056, 0.5282], ["Mg", 0.6489, 0.8289, 0.6364], ["Sr", 0.6438, 0.9153, 0.8642], ["O", 0.3449, 0.6766, 0.749], ["Mg", 0.6589, 0.229, 0.8404], ["O", 0.3612, 0.0197, 0.3823], ["Mg", 0.6663, 0.0304, 0.2227], ["O", 0.5565, 0.9515, 0.6913], ["O", 0.985, 0.6819, 0.8015], ["O", 0.3113, 0.4653, 0.2266], ["Mg", 0.1288, 0.3044, 0.7058], ["Sr", 0.8013, 0.6432, 0.8884], ["O", 0.0651, 0.7238, 0.071], ["Sr", 0.4547, 0.6536, 0.8933], ["O", 0.9289, 0.2324, 0.0293], ["O", 0.4393, 0.4506, 0.865], ["Sr", 0.2492, 0.1151, 0.2416], ["O", 0.8939, 0.6203, 0.5484], ["O", 0.2832, 0.937, 0.1413], ["Sr", 0.4412, 0.3154, 0.2876], ["O", 0.5552, 0.4526, 0.2404], ["Sr", 0.0309, 0.2302, 0.4358], ["Sr", 0.1866, 0.6063, 0.1746], ["Sr", 0.0209, 0.8504, 0.9158], ["O", 0.5823, 0.9179, 0.2965], ["Sr", 0.3256, 0.9382, 0.9518], ["Sr", 0.3805, 0.8496, 0.2779], ["Mg", 0.2502, 0.3484, 0.1341], ["O", 0.1989, 0.7797, 0.3406], ["O", 0.1422, 0.2339, 0.1365], ["O", 0.493, 0.8339, 0.9507], ["Sr", 0.0721, 0.5616, 0.9313], ["O", 0.5044, 0.6137, 0.0859], ["O", 0.8726, 0.946, 0.8256], ["O", 0.3896, 0.271, 0.1006], ["Sr", 0.1009, 0.1354, 0.9697]]}, "run_times": ["r²SCAN and HSE06 on the channel's crystal in our DFT code (4 atoms): 11 s on 16 vCPUs (Intel Xeon).", "melt and quench of the insulator on the channel with PET-MAD, 10 runs (287 atoms): 663 to 1,899 s each on 16 vCPUs (AMD EPYC, Intel Xeon).", "r²SCAN relaxation of the stack in our DFT code, 10 runs (377 atoms): 468 to 1,275 s each on 16 vCPUs (AMD EPYC, Intel Xeon).", "melt, quench and vibrations of the glass with PET-MAD, on its energy's gradient, 6 runs (110 atoms): 3,801 to 3,908 s each on 4 vCPUs (AMD EPYC).", "r²SCAN relaxation of the glass in our DFT code, 6 runs (110 atoms): 100 to 618 s each on 16 vCPUs (AMD EPYC, Intel Xeon).", "levels of the glass in our DFT code, once with HSE06 and twice with dielectric-dependent PBE0, 6 runs (110 atoms): 324 to 875 s each on 16 vCPUs (AMD EPYC, Intel Xeon)."]}